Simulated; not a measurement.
{"formula": "Si2ON2", "space_group": "Cmc2_1", "property": "point defect", "of": {"defect": "H on N's site"}, "method": {"name": "DD-RSH-CAM supercell at one k-point, with the atoms relaxed from where r²SCAN left them after a search in PBEsol, and corrected for its size, with r²SCAN's changes of energy in a larger supercell of 160 atoms", "program": "VASP 6.6.1, with our DFT code for the band gap and the permittivities, and pydefect 0.10.1 for the correction", "known_error": "This sort of defect wasn't checked systematically, but donors' levels deeper than 0.1 eV were 0.4 eV from measured ones on average, and anion vacancies' 0.2 eV; those tests had no larger supercell and no relaxation in the hybrid. This method failed a later check on impurities of many sorts, though it would have passed without the cases in Ge. It missed 6 of 24 measured levels, and we allowed at most a fifth. With each missed one put at a band edge, it was off by 19% of the gap on average, and a guess of mid-gap by 28%. That leaves out 82 more, which it hadn't settled or hadn't been run for. Of the 17 in hosts other than Ge it missed 3, and was off by 14%, against that guess's 25%."}, "notes": ["Charges from +2 to −4 were calculated, in a supercell of 80 atoms whose images lie 10.5 Å apart. There, at one mean-value k-point, away from Γ, VASP relaxed 30 defect structures with PBEsol, and then, with r²SCAN, the best at each charge that the defect held. A relaxation stops, often at its first step in the second functional, once it is predicted to gain under 4 meV more in the first or 8 meV in the second, and that gain is counted. One that runs out of steps may have up to 50 meV left. The size correction (after Kumagai and Oba) uses a static permittivity of 5.3 to 6.4 by axis.", "Only the nearest neighbours are listed, so longer bonds may be left out.", "In our tests on nine oxides of Zn, Cd or main-group metals, DD-RSH-CAM's gap was always wider than the measured one, by 0.7 eV on average. So this gap may be too wide, and levels may lie nearer one edge or both than is given.", "The remaining notes are on the crystal's structure and ground state.", "The gap in r²SCAN is typically 20 to 30% too narrow, by our tests."], "structure": {"cell": {"a": 8.885, "b": 5.501, "c": 4.856}, "sites": [["Si", "8b", 0.1768, 0.1506, 0], ["O", "4a", 0, 0.2108, 0.0513], ["N", "8b", 0.2183, 0.1241, 0.6552]], "relaxed_in": "r²SCAN", "starting_structure": "a measured one from the Crystallography Open Database"}, "values": {"host_band_gap_eV": 8.13, "stable_charges": [2, 0, -2], "transition_levels": [{"charges": "+2/0", "above_valence_band_eV": 3.07, "below_conduction_band_eV": 5.06}, {"charges": "0/-2", "above_valence_band_eV": 6.14, "below_conduction_band_eV": 1.99}]}, "ground_state": {"method": "r²SCAN", "program": "our DFT code", "energy_above_hull_meV_per_atom": 0, "magnetic_order": "none"}, "notes_on_the_results": {"notes": ["VASP then relaxed the perfect cell and seven of the defect's structures in DD-RSH-CAM, on the same lattice. The perfect cell's atoms moved by up to 0.10 Å, which gained 0.27 eV, and the defect's structures were given the same moves beforehand. The valence-band top is the perfect cell's highest level, moved by r²SCAN's step from its k-point to the true top. The gap of 8.13 eV is DD-RSH-CAM's by our DFT code on r²SCAN's structure, less the 0.11 eV by which relaxing narrowed it at the cell's k-point. DD-RSH-CAM's share of exact exchange falls from 100% at short range to 31% at long range, which is the inverse of the crystal's electronic permittivity, and is half way between at 0.3 Å.", "With r²SCAN, VASP also relaxed the states that are stable or nearly so in a larger supercell, of 160 atoms whose images lie 13.2 Å apart, and corrected them likewise. That changed their energies by −0.06 eV at +2, −0.01 eV at +1, +0.02 eV at 0, +0.02 eV at −1 and −0.07 eV at −2. DD-RSH-CAM wasn't run in that cell, and its energies at those charges are given the same changes.", "As the Fermi level rises through the gap, the defect's charge goes from +2 to 0, then −2. (+2/0) lies 3.07 eV above the valence-band top and 5.06 eV below the conduction-band bottom. It takes more than one electron at once (negative U), and there the charge +1 lies 0.51 eV higher. (0/−2) lies 6.14 eV above the valence-band top and 1.99 eV below the conduction-band bottom. It takes more than one electron at once (negative U), and there the charge −1 lies 0.13 eV higher.", "Counting from the valence-band top, the study from r²SCAN's energies, in HSE06's gap of 6.6 eV, has (+2/0) at 1.99 eV; (0/−2) at 5.00 eV. That puts (+2/0) 4.62 eV and (0/−2) 1.60 eV below HSE06's conduction-band bottom.", "At a charge of +2, it has 2 Si at 1.66 to 1.75 Å, where N had 3 Si at 1.72 Å (of which 1 Si is now 3.02 Å away), and lies 0.4 Å off the site, and one Si atom has moved 0.9 Å away from the defect's site. At a charge of 0, it has 1 Si at 1.44 Å, where N had 3 Si at 1.72 Å (of which 2 Si are now 2.02 to 2.59 Å away), and lies 1.1 Å off the site. At a charge of −2, it has 2 Si at 1.80 to 1.98 Å, where N had 3 Si at 1.72 Å (of which 1 Si is now 2.35 Å away), and lies 1.4 Å off the site.", "At a charge of −4 it can rearrange, but the best such structure that was found misses being stable by 0.69 eV where it comes nearest: it has 2 Si at 1.74 to 1.93 Å, where N had 3 Si at 1.72 Å (of which 1 Si is now 2.13 Å away), and lies 1.4 Å off the site.", "The defect's own relaxation in DD-RSH-CAM gained 0.05 eV at +2, 0.03 eV at +1, 0.04 eV at 0, 0.05 eV at −1, 0.05 eV at −2, 0.04 eV at −3 and 0.04 eV at −4.", "The following capture's numbers are only for information, and aren't settled, since one of its two states isn't counted as stable. At a charge of −2 the defect can capture a hole from the valence-band top, which frees 6.01 eV. The atoms then move, by 2.0 amu^½ Å in mass-weighted distance, and give 1.53 eV to phonons, so the emission peaks at 4.48 eV. Of that relaxation, 0.28 eV is the correction for the cell's size, mostly for the ions' polarisation beyond it. The motion and its forces are only those within the cell. By the forces that set off that motion, the phonons' mean energy is 84 meV, and so the Huang–Rhys factor is 18. That makes the band 0.84 eV wide at half its height in the cold, and 0.88 eV at 300 K. The two states' parabolas cross 3.3 eV up, which is the classical barrier to capture without light. Any error in DD-RSH-CAM's gap passes into these energies. This capture is at the level (−1/−2), 6.01 eV above the valence-band top and 2.12 eV below the conduction-band bottom. That isn't among the levels above, since the state at a charge of −1 misses being stable by 0.13 eV where it comes nearest. In that state, with one unpaired electron and 60% of the atoms' spin on three Si and one N, it has 1 Si at 1.54 Å, where N had 3 Si at 1.72 Å (of which 2 Si are now 2.36 to 2.46 Å away), and lies 1.4 Å off the site.", "The functionals r²SCAN, HSE06 and DD-RSH-CAM agree that this defect can turn positive (a donor level) or negative (an acceptor level), and that it is stable at a charge of +2, 0 and −2. A level counts here however deep it is, and needn't dope the crystal. Further charges may be stable in r²SCAN. Of the levels that can be compared, (+2/0) differs most: r²SCAN, HSE06 and DD-RSH-CAM put it 30%, 30% and 38% of the way up their gaps, and differ by 8% of the gap. These results aren't independent: each hybrid starts from r²SCAN's structures and spins and tries no other charge, and r²SCAN takes HSE06's band edges."]}, "run_times": {"this_property": ["Our DFT code, r²SCAN DFPT permittivity and Born charges with their ground state (10 atoms, 72 k-points, further k-points of its own for the field's response): 9 s on 4 vCPUs (AMD EPYC).", "Our DFT code, RPA@r²SCAN dielectric matrix at one q-point with its ground state (10 atoms, 6 k-points, 1,065 empty bands, 150 eV screening cutoff): 17 s on 16 vCPUs (AMD EPYC).", "Our DFT code, DD-RSH-CAM single point (10 atoms, 60 k-points): 16 s on 16 vCPUs (AMD EPYC).", "Our DFT code, DD-RSH-CAM's screened stand-in single point with band energies (10 atoms, 60 k-points, bands at 2 k-points): 23 s on 16 vCPUs (AMD EPYC).", "Our DFT code, r²SCAN single point (10 atoms, 72 k-points): 4 s on 4 vCPUs (AMD EPYC).", "Our DFT code, HSE06 single point with band energies (10 atoms, 60 k-points, bands at 2 k-points): 28 s on 16 vCPUs (AMD EPYC).", "Our DFT code, r²SCAN single point with band energies (10 atoms, 180 k-points, bands at 4 k-points): 5 s on 4 vCPUs (AMD EPYC).", "Our DFT code, r²SCAN DFPT Γ-point phonons, permittivity and Born charges with their ground state (10 atoms, 72 k-points, further k-points of its own for the field's response): 14 s on 16 vCPUs (AMD EPYC).", "pydefect, finite-size charge corrections, 42 runs: 1 to 3 s each on 4 vCPUs (AMD EPYC), summing to 98 s.", "Its runs, timed or not, include those on the perfect crystal, and the semilocal search for the defect's structures."]}}